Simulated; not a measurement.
{"formula": "K2Cu2HgBr6", "space_group": "C2/m", "property": "refractive index and optical absorption", "method": {"name": "r²SCAN+rVV10 by independent particles, moved to HSE06's gap, without excitons, local fields, phonons or spin–orbit coupling", "program": "dft", "known_error": "In our tests on 54 crystals with direct gaps over 1.2 eV, it missed the refractive index measured below the gap by 3% on average, while Abbe numbers were about a quarter too high, and absorption near the edge was often only half the measured."}, "notes": ["The onsets share the error of HSE06's gap. In our tests on 80 compounds of Cu or Ag, HSE06 missed the measured gap by 0.35 eV on average, and was usually too narrow.", "The remaining notes are on the crystal's structure and ground state.", "r²SCAN binds monovalent Cu in halides too weakly against divalent Cu and the metal, by 0.3 to 0.5 eV for each Cu atom in our tests against measurement. So it makes the real CuCl, CuBr and CuI unstable, and halides with less Cu too stable.", "r²SCAN+rVV10 puts Cu's and Ag's filled d levels too high, so such a compound's gap is typically 1 to 2 eV too narrow, and can close."], "caution": "Some of these results are doubtful; see the notes after them.", "structure": {"cell": {"a": 13.463, "b": 7.535, "c": 7.49, "beta": 120.53}, "sites": [["K", "4i", 0.2387, 0, 0.7101], ["Cu", "4i", 0.45, 0, 0.3006], ["Hg", "2a", 0, 0, 0], ["Br", "4i", 0.2499, 0, 0.1507], ["Br", "8j", 0.0586, 0.2495, 0.3106]], "relaxed_in": "r²SCAN+rVV10", "starting_structure": "a calculated one from the Alexandria database"}, "values": {"refractive_index_at_long_wavelengths": 2.16, "electronic_permittivity": 4.67, "refractive_index_at_589_nm": 2.46, "refractive_index_at_589_nm_by_polarisation": {"along b": 2.38, "nearly perpendicular to the ab plane": 2.43, "at 5° from a": 2.56}, "birefringence_at_long_wavelengths": 0.165, "birefringence_at_589_nm": 0.184, "abbe_number": null, "onset_of_direct_absorption_at_1_per_μm_eV": 1.51, "onset_above_band_gap_eV": 0.26, "onset_of_direct_absorption_at_10_per_μm_eV": 2.07, "direct_absorption_at_589_nm_per_μm": 11, "efficiency_of_an_ideal_solar_cell_0.5_μm_thick_by_direct_absorption_percent": 25.1}, "ground_state": {"method": "r²SCAN+rVV10", "program": "dft", "energy_above_hull_meV_per_atom": 60, "magnetic_order": "none"}, "notes_on_the_results": {"notes": ["Every transition is moved up by 0.87 eV, which makes the least direct gap 1.26 eV, as in HSE06. That is also its band gap.", "The transition across r²SCAN+rVV10's least direct gap, at Γ, is forbidden or nearly so: its Kane energy 2|p|²/m is under 0.01 eV. No transition at that point up to 3.0 eV higher has a mean Kane energy of 1 eV.", "Some polarisation reaches 1 per μm at 1.49 eV, and at 1.89 eV all of them do, a spread of 0.40 eV. The first polarisation lies along b and the last at 5° from c, 90° apart.", "Up to 8 eV, the mean ε₂, smoothed by 0.1 eV, has peaks of 3.1 at 2.5 eV and 2.4 at 4.8 eV.", "Light of 589 nm lies above the direct gap, so the index there is the real part of a complex one, which we haven't tested and which can change fast with the wavelength. The mean index doesn't rise from 656 nm to 486, where it is 2.49 and 2.19, so it has no Abbe number.", "Sunlight (AM1.5G) offers 37.3 mA/cm² above the band gap of 1.26 eV, of which a film 500 nm thick on a mirror, with no reflection at its front, absorbs 28.6. With only the radiative loss of a perfect absorber with that gap, a film's efficiency would be 25.1%. That is as uncertain as the absorption near the edge.", "The shift exceeds the gap that it corrects, so the strength of the absorption near the edge is uncertain. If p, d or f levels of Hg form a band edge, spin–orbit coupling mixes them, which can brighten a weak or forbidden transition, though not one that parity forbids, and can shrink the spread between polarisations."]}, "run_times": {"this_property": ["HSE06 single point with band energies (11 atoms, 48 k-points, bands at 2 k-points): 30 s on 16 vCPUs (Intel Xeon).", "r²SCAN+rVV10 single point with independent-particle optics (11 atoms, 120 k-points, 60-point k-mesh for the optics, 117 bands, k·p interpolation between the k-points): 20 s on 16 vCPUs (Intel Xeon).", "r²SCAN+rVV10 single point with independent-particle optics (11 atoms, 120 k-points, 1 k-point for the optics, 15 empty bands): 20 s on 16 vCPUs (Intel Xeon).", "Together these used 19 vCPU-minutes."]}}